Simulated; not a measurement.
{"formula": "BaAg2Bi2", "space_group": "P2_1/m", "property": "orbital make-up of the electronic states", "method": {"name": "r²SCAN+rVV10, with Löwdin's projections of the states", "program": "our DFT code", "known_error": "In our tests on 61 crystals, our DFT code and VASP agreed within 0.05 eV on a centre and 1 point on a share nine times in ten, but another choice of orbitals often changes a share by 10 to 60% of itself, and typically moves a centre by 0.1 eV, or by 0.3 for an early metal's d and 0.7 for a metal's p."}, "notes": ["Our DFT code projects the states on free atoms' orbitals, made orthogonal by Löwdin's method, and our own script averages over energy, so counts and shares are approximate.", "A shell's centre is the mean energy of the middle 80% of its filled states, over all its element's atoms, and its marks are the means around their 10% and 90% points. Its count includes its share of the bonds, so a formally empty shell has one too.", "Energies are from the Fermi level, and states are counted down to −12 eV, or −17 for Ba 5p, Bi 6s and Bi 6p. A shell may have gaps between its marks, so its centre is a mean and needn't be a level. Weight in a distant band can pull a mark far out, and the centre too.", "Densities of states are of both spins, and are converged to about 5%, except beside narrow peaks and in dips. Those at the Fermi level are averaged over about 0.1 eV, so beside a steep edge they take in its tail.", "The rest of the states lies in shells that aren't named, such as most elements' outer s, or in no orbital, as between the atoms. Most metals' empty p shells aren't projected on, so their neighbours' counts and shares take in part of that weight.", "The empty d shell of Ba is projected on for the shares, and not for the counts.", "The d shell of Ba is wide enough to take in part of the neighbours' states, so its weight at the Fermi level can be too high.", "These states are calculated without spin–orbit coupling, which would split Ba 5p and Bi 6p."], "structure": {"cell": {"a": 4.934, "b": 4.851, "c": 12.009, "beta": 90.77}, "sites": [["Ba", "2e", 0.2362, 0.25, 0.239], ["Ag", "2e", 0.2496, 0.25, 0.6387], ["Ag", "2e", 0.8059, 0.25, 1.0005], ["Bi", "2e", 0.2943, 0.25, 0.8705], ["Bi", "2e", 0.7476, 0.25, 0.5008]], "relaxed_in": "r²SCAN+rVV10", "starting_structure": "a calculated one from the Open Quantum Materials Database"}, "values": {"filled_shells": {"Ba 5p": {"electrons_per_atom": 6.0, "centre_eV": -13.94, "lower_mark_eV": -14.0, "upper_mark_eV": -13.7}, "Ag 4d": {"electrons_per_atom": 9.9, "centre_eV": -4.81, "lower_mark_eV": -5.4, "upper_mark_eV": -3.9}, "Bi 6s": {"electrons_per_atom": 1.9, "centre_eV": -10.92, "lower_mark_eV": -12.0, "upper_mark_eV": -6.4}, "Bi 6p": {"electrons_per_atom": 4.0, "centre_eV": -2.45, "lower_mark_eV": -5.3, "upper_mark_eV": -0.5}}, "states_at_the_fermi_level_per_eV_per_atom": 0.38, "mean_states_per_eV_per_atom_in_ranges_from_the_fermi_level": {"−1.5 to 0 eV": 0.53, "−0.3 to 0 eV": 0.4, "0 to 0.3 eV": 0.26, "0 to 1.5 eV": 0.17}, "shares_at_the_fermi_level_percent": {"Bi 6p": 66, "Ba 5d": 16, "Ag 4d": 10, "Bi 6s": 2, "the rest": 6}, "states_at_the_fermi_level_per_eV_per_atom_of_its_element": {"Ba 5d": 0.29, "Ag 4d": 0.09, "Bi 6s": 0.023, "Bi 6p": 0.63}}, "ground_state": {"method": "r²SCAN+rVV10", "program": "our DFT code", "energy_above_hull_meV_per_atom": 17, "magnetic_order": "none"}, "notes_on_the_results": {"notes": ["Within 1.5 eV of the Fermi level the density of states, per eV and atom and averaged over about 0.1 eV, is highest (0.76) at −1.45 eV. It stays above half of that from −2.63 to −0.33 eV, which reaches beyond those 1.5 eV. Within 1.5 eV of the Fermi level it is lowest (0.11) at +0.80 eV."]}, "run_times": {"this_property": ["Our DFT code, r²SCAN+rVV10 single point with density of states, 2 runs (10 atoms, 168 k-points, 1,092-point k-mesh for the density of states): 53 to 54 s each on 16 vCPUs (AMD EPYC).", "Of these, the runs added for the analysis of the shells (methods run: r²SCAN+rVV10) used 14 vCPU-minutes.", "Of these, the runs added for the analysis of the Fermi level (methods run: r²SCAN+rVV10) used 14 vCPU-minutes.", "A calculation may also rest on runs that weren't added for it."]}}